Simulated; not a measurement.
{"formula": "NiPS3", "space_group": "C2/m", "property": "relaxed structure and ground state", "method": {"name": "vdW-DF-cx", "program": "VASP 6.6.1", "in_general": "The crystal is relaxed with density functional theory in VASP, a plane-wave PAW code, using vdW-DF-cx, a nonlocal van der Waals functional, with spin. DFT starts from a learned potential's guess (PET-MAD or PET-OMat) where that lies near the starting structure, and from the starting structure too where the guess goes far. A few collinear magnetic orders are tried wherever a moment survives, and the relaxation keeps the starting symmetry unless such an order lowers it. All this is at 0 K, for perfectly ordered crystals, without zero-point energy, spin–orbit coupling or a Hubbard U. VASP gives the energies, forces and stresses, and our own optimiser moves the atoms and the cell, with the stress corrected for the finite cutoff.", "caveats": ["This functional's exchange is a GGA's, which makes a magnetic insulator's gap far too narrow, or closes it. In our test rev-vdW-DF2 gave NiCl₂ 1.0 eV, where HSE06 gave 4.2."]}, "notes": ["This functional's exchange is a GGA's, which makes a magnetic insulator's gap far too narrow, or closes it. In our test rev-vdW-DF2 gave NiCl₂ 1.0 eV, where HSE06 gave 4.2."], "values": {"volume_Å3_per_atom": 17.76, "density_g_per_cm3": 3.47, "formation_energy_eV_per_atom": -0.285, "band_gap_eV": 0.43, "least_direct_gap_eV": 0.59, "magnetic_order": "antiferromagnetic", "net_spin_moment_μB_per_formula_unit": 0.0, "largest_atomic_spin_moment_μB": 1.05}, "structure": {"cell": {"a": 5.755, "b": 9.972, "c": 6.464, "beta": 106.74}, "sites": [["Ni", "4g", 0, 0.1667, 0], ["P", "4i", 0.4418, 0, 0.8239], ["S", "4i", 0.2297, 0, 0.2425], ["S", "8j", 0.2539, 0.3252, 0.2414]], "relaxed_in": "vdW-DF-cx", "starting_structure": "a calculated one from the Materials Project", "before_relaxation": {"space_group": "C2/m", "cell": {"a": 5.82, "b": 10.084, "c": 6.896, "beta": 106.22}, "sites": [["Ni", "4g", 0, 0.1669, 0], ["P", "4i", 0.4448, 0, 0.8351], ["S", "4i", 0.2305, 0, 0.2293], ["S", "8j", 0.2492, 0.3271, 0.2292]]}}, "notes_on_the_results": {"notes": ["Relaxed NiPS₃: space group C2/m, 10 atoms in the primitive cell, 17.76 Å³ per atom, 3.47 g/cm³", "Neighbours: Ni has 6 S (2 at 2.39 and 4 at 2.40 Å) [NiS₆ octahedron, angles 85 to 98°]. P has 3 S (2 at 2.05 and 1 at 2.06 Å) and 1 P at 2.18 Å. S1 has 1 P at 2.06 Å and 2 Ni at 2.40 Å. S2 has 1 P at 2.05 Å and 2 Ni at 2.39 and 2.40 Å. The shortest Ni–Ni distance is 3.32 Å.", "The strongest bonds, judged by their lengths, form layers, and the shortest contact between those is P–S at 3.60 Å.", "Formation energy: −0.285 eV per atom, from ferromagnetic fcc Ni (space group Fm-3m), black P (space group Cmce; measured enthalpies usually start from red P or else from white P, which lies higher) and orthorhombic S₈ (space group Fddd).", "Magnetism: antiferromagnetic, with no net moment. Spins are opposed in 1/3 of the Ni–Ni pairs at 3.32 Å. The spins form (010) layers 1.7 to 3.3 Å apart, two up and two down. The moments within atomic spheres, whose radii are about 0.4 of each atom's shortest bond and so grow with it, are Ni ±1.05, S2 ±0.08 μB.", "This is the lowest state found from 13 collinear starts. On the structure relaxed from parallel spins, rougher runs with fewer k-points give the states these energies in meV per Ni, by the share of Ni–Ni pairs that are opposed: this order (1/3 at 3.33 Å and none at 6.48 Å), −129; 1/3 at 3.33 Å and 1/4 at 6.48 Å, −127; 1/3 at 3.33 Å and 3/4 at 6.48 Å, −125; 1/3 at 3.33 Å and all at 6.48 Å, −125; all at 3.33 Å and half at 6.48 Å, −113; parallel, 0. With each relaxed and with the full k-points, this state lies 131 meV per Ni below parallel spins. The list leaves out further states, from −23 up. In the list, the state at 0 is a metal.", "Band gap (vdW-DF-cx): 0.43 eV, indirect. The least direct gap is 0.59 eV. That is in the zone of the magnetic cell, which is twice as large as the crystal's primitive cell and folds its bands."]}, "run_times": {"this_calculation": ["VASP, vdW-DF-cx single point, 9 runs (10 atoms, light settings): from 57 s (24 k-points, spin-polarised) to 4.6 min (180 k-points, spin-polarised) on 16 vCPUs, summing to 27 min.", "VASP, vdW-DF-cx single point, 10 runs (20 atoms, spin-polarised, light settings): from 2.6 min (80 k-points) to 4.9 min (90 k-points) on 32 vCPUs (AMD EPYC), summing to 38 min.", "The learned potential PET-OMat, finite-difference Hessian to precondition DFT's relaxation, 5 runs: from 8 s (20 atoms) to 13 s (10 atoms) on 4 vCPUs (AMD EPYC), summing to 50 s.", "VASP, vdW-DF-cx relaxation, 3 runs (10 atoms, spin-polarised): from 9.7 min (5×5×5 k-mesh, 3 steps) to 28 min (100 k-points, 8 steps) on 16 vCPUs, summing to 54 min.", "VASP, vdW-DF-cx relaxation, 2 runs (20 atoms, spin-polarised): 17 min (60 k-points, 5 steps) and 19 min (32 k-points, 8 steps) on 32 vCPUs (AMD EPYC).", "VASP, vdW-DF-cx single point with band energies (20 atoms, 60 k-points, bands at 230 k-points, spin-polarised): 23 min on 32 vCPUs (AMD EPYC).", "Together these used 73 vCPU-hours."]}}